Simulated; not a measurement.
{"formula": "Au6Zn8Ga", "space_group": "R-3", "property": "relaxed structure and formation energy", "method": {"name": "r²SCAN", "program": "our DFT code", "known_error": "On alloys and other crystals with few anions or none in our tests, it missed measured formation enthalpies by 0.05 eV per atom and volumes by 1.5% on average. Its competing phases and elements may have used any of our builds. Put on one zero, their energies agreed within 0.13 meV per atom in nine of ten, but about one magnetic run in fifty ended in another state."}, "notes": ["A learned potential took the relaxation's first steps, and DFT finished it. No distortion of lower symmetry was looked for, except any that an order of spins or orbitals brings, so the crystal may be unstable against one.", "The values with spin–orbit coupling rest on a further run, with no atom moved. All the others leave it out. In our tests on six compounds, our DFT code and VASP differed by 0.01 eV per atom on average in the coupling's effect on the formation energy.", "The hull is built from a list of measured and predicted phases of these elements, in the same method. Most of those were relaxed by a learned potential and then loosely by DFT, which in a few left the potential's cell as it was.", "In our tests the cohesive energies of 22 transition metals missed by 0.4 eV per atom on average, and a compound carries its elements' errors in proportion.", "The states at the Fermi level are averaged over about 0.1 eV.", "A label such as Zn1 counts that element's sites, in the structure's order.", "The formation energy is relative to fcc Au, hcp Zn and α-Ga.", "Our list of phases has no other structure of this formula, so none was compared."], "structure": {"cell": {"a": 7.453, "c": 16.138}, "sites": [["Au", "18f", -0.0001, 0.3338, 0.722], ["Zn", "6c", 0, 0, 0.3321], ["Zn", "18f", 0.0007, 0.3384, 0.88], ["Ga", "3a", 0, 0, 0]], "relaxed_in": "r²SCAN", "before_relaxation": {"source": "a calculated one from the Alexandria database", "space_group": "R-3", "cell": {"a": 7.529, "c": 16.482}, "sites": [["Au", "18f", 0.0001, 0.3337, 0.7227], ["Zn", "6c", 0, 0, 0.3328], ["Zn", "18f", 0.0006, 0.3372, 0.88], ["Ga", "3a", 0, 0, 0]]}}, "values": {"formation_energy_eV_per_atom": -0.207, "energy_above_hull_meV_per_atom": 7, "cohesive_energy_eV_per_atom": 2.55, "band_gap_eV": 0.0, "states_at_fermi_level_per_eV_per_atom": 0.26, "unenhanced_sommerfeld_coefficient_mJ_per_K2_per_mol_of_atoms": 0.61, "density_g_per_cm3": 11.39, "volume_Å3_per_atom": 17.25, "magnetic_order": "none", "formation_energy_with_spin_orbit_eV_per_atom": -0.222, "band_gap_with_spin_orbit_eV": 0.0, "states_at_fermi_level_with_spin_orbit_per_eV_per_atom": 0.26, "dimensions_of_bonding": 3, "is_polar": false, "nearest_neighbours_Å": {"Au–Zn": 2.55, "Au–Ga": 2.64}, "neighbours": {"Au": "7 Zn at 2.55 to 2.83 Å, 1 Ga at 2.64 Å and 3 Au at 3.06 Å", "Zn1": "6 Au at 2.64 Å and 6 Zn (3 at 3.12 and 3 at 3.15 Å)", "Zn2": "5 Au at 2.55 to 2.83 Å, 5 Zn at 2.89 to 3.15 Å and 1 Ga at 3.18 Å", "Ga": "6 Au at 2.64 Å and 6 Zn at 3.18 Å"}, "lowest_mixture_of_other_formulas": [{"formula": "AuZn", "space_group": "P2_13", "share_of_atoms": 0.567, "formation_energy_eV_per_atom": -0.232, "structure_is_by_analogy": true}, {"formula": "AuZn3", "space_group": "Pm-3n", "share_of_atoms": 0.333, "formation_energy_eV_per_atom": -0.18, "structure_is_from": "the Materials Project"}, {"formula": "AuGa2", "space_group": "Fm-3m", "share_of_atoms": 0.1, "formation_energy_eV_per_atom": -0.225, "structure_is_from": "the Materials Project"}], "energy_above_that_mixture_meV_per_atom": 7}, "notes_on_the_results": {"notes": ["The AuZn in the mixture lies 10 meV per atom below a measured form, which is in space group Pm-3m (COD 1510322).", "The relaxed crystal is itself among the listed phases, one from Alexandria.", "No lower state came from starting with parallel spins."]}, "run_times": {"relaxation_and_ground_state": ["The learned potential PET-MAD, first guess at the structure, which DFT may not use (15 atoms): 12 s on 4 vCPUs (AMD EPYC).", "Our DFT code, r²SCAN single point, 2 runs (15 atoms): 10 s (5×5×5 k-mesh, light settings) and 12 s (50 k-points, spin-polarised) on 4 vCPUs (AMD EPYC).", "Our DFT code, r²SCAN single point, 3 runs (15 atoms): from 7 s (5×5×5 k-mesh, spin-polarised, light settings) to 11 s (7×7×7 k-mesh) on 16 vCPUs (AMD EPYC), summing to 26 s.", "Our DFT code, r²SCAN relaxation, 2 runs (15 atoms): 12 s (162 k-points, 5 steps) and 18 s (7×7×7 k-mesh, 6 steps) on 16 vCPUs (AMD EPYC).", "Our DFT code, r²SCAN single point with band energies (15 atoms, 162 k-points, bands at 177 k-points): 18 s on 16 vCPUs (AMD EPYC).", "Our DFT code, r²SCAN single point with density of states (15 atoms, 80 k-points, 640-point k-mesh for the density of states): 14 s on 16 vCPUs (AMD EPYC).", "Our DFT code, r²SCAN+SOC single point with density of states (15 atoms, 80 k-points, 640-point k-mesh for the density of states): 34 s on 16 vCPUs (AMD EPYC).", "Together these used 35 vCPU-minutes."]}}